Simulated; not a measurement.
{"material": "amorphous Si₁₄Ge₅Se₈₁", "nominal_atomic_percent": {"Ge": 5.0, "Se": 81.0, "Si": 14.0}, "how_its_cells_were_made": "A learned potential (a NEP) cooled 6 melts of about 100 atoms (starting temperature 1200 K) at 0.7 K/ps, under 0.3 GPa, and another, PET-MAD, annealed them. VASP, in r²SCAN+rVV10 without spin, then relaxed each glass's atoms and volume at 0 K. The melts were cooled under a load, which was chosen to bring six trial glasses near their measured densities. So fast a quench leaves more disorder than a real glass has, and the composition may really crystallise or unmix.", "cell": "Number 2 of 6. One cell's values scatter about the glass's.", "atoms_in_the_cell": {"Ge": 5, "Se": 81, "Si": 14}, "structure": {"method": "A learned potential's quench, last relaxed in r²SCAN+rVV10 by our DFT code.", "cubic_cell_side_angstrom": 14.529, "positions_angstrom": {"Ge": [[2.06, 0.68, 9.11], [14.0, 0.45, 2.56], [9.64, 8.89, 1.37], [8.26, 7.8, 10.43], [5.4, 4.0, 6.03]], "Se": [[5.25, 7.75, 1.81], [11.71, 11.68, 5.5], [0.65, 10.76, 4.36], [0.81, 2.4, 8.08], [6.57, 4.26, 2.0], [10.45, 7.07, 11.06], [11.97, 4.08, 12.6], [11.16, 4.44, 2.45], [9.07, 14.5, 7.46], [6.37, 6.84, 11.52], [4.91, 10.29, 10.0], [7.93, 7.63, 8.05], [8.64, 10.14, 10.83], [3.32, 2.76, 0.67], [13.44, 10.46, 8.65], [14.24, 9.18, 0.03], [3.6, 12.79, 1.6], [11.17, 7.48, 0.18], [2.99, 11.6, 10.5], [13.95, 2.19, 0.91], [9.23, 1.37, 14.29], [8.09, 12.43, 4.5], [2.31, 7.64, 4.59], [11.46, 14.01, 5.16], [10.48, 11.02, 2.02], [0.47, 13.41, 9.26], [3.03, 4.02, 5.7], [11.16, 2.9, 7.68], [9.62, 10.56, 8.73], [13.16, 7.94, 3.37], [6.65, 2.23, 5.07], [5.79, 9.72, 6.26], [4.09, 7.1, 8.42], [8.72, 0.76, 1.96], [12.96, 14.47, 9.76], [9.14, 14.22, 9.76], [0.09, 13.08, 1.28], [11.71, 14.35, 2.86], [11.78, 6.01, 6.16], [8.6, 3.88, 10.64], [2.59, 4.87, 11.36], [3.81, 0.25, 5.71], [2.0, 13.79, 0.15], [9.52, 13.87, 13.13], [1.33, 10.44, 11.71], [1.77, 2.79, 12.25], [7.12, 0.7, 10.47], [6.61, 11.31, 1.65], [14.37, 5.57, 0.68], [3.49, 2.44, 3.03], [7.74, 12.57, 6.8], [0.66, 6.12, 11.59], [13.76, 5.68, 9.78], [2.22, 10.12, 7.52], [4.26, 6.48, 0.05], [14.14, 4.09, 4.24], [5.51, 13.96, 13.41], [8.42, 7.98, 3.21], [11.5, 9.2, 8.35], [0.13, 9.11, 10.22], [9.69, 8.86, 5.0], [6.03, 4.11, 8.31], [2.0, 13.62, 4.83], [10.22, 5.04, 7.66], [11.8, 13.35, 13.3], [12.84, 3.62, 10.46], [2.27, 4.22, 7.93], [3.14, 1.24, 11.2], [6.18, 6.16, 5.39], [1.72, 8.84, 1.24], [8.17, 8.81, 14.02], [5.59, 3.43, 12.82], [5.71, 13.47, 11.06], [0.49, 0.95, 4.64], [8.77, 5.11, 13.92], [6.38, 0.4, 1.98], [4.76, 10.13, 13.43], [3.94, 14.2, 8.0], [4.41, 10.86, 4.69], [12.93, 0.46, 12.06], [10.68, 2.53, 5.38]], "Si": [[6.1, 6.31, 7.67], [5.77, 2.34, 2.98], [7.26, 4.85, 12.24], [9.91, 11.01, 4.27], [11.9, 4.3, 4.62], [13.39, 4.07, 2.07], [13.2, 7.5, 1.14], [0.78, 8.74, 3.31], [2.48, 9.81, 5.3], [10.02, 5.05, 12.0], [4.28, 9.35, 8.0], [5.0, 4.31, 0.34], [5.11, 12.05, 0.08], [6.22, 9.39, 0.5]]}}, "density": {"method": "The volume that VASP's r²SCAN+rVV10 gave after the learned potential's quench.", "known_error": "It was about 4% under the measured density in 32 chalcogenide glasses and films.", "g_per_cm3": 3.87}, "thermal_conductivity": {"method": "Calculated by the harmonic theory of Allen and Feldman, in r²SCAN+rVV10 without spin, by our plane-wave PAW DFT code. That relaxed the cell's atoms again at its volume, to 0.003 eV/Å, and found its force constants by perturbation theory, at 300 eV and Γ. They were interpolated to 4×4×4 wavevectors, with the long-ranged forces of the Born charges. A mode's diffusivity sums its couplings to the others by the heat flux, and we gave that sum's delta function a Gaussian's standard deviation of 0.41 meV, which is four spacings of the lower half of the modes. The modes have Bose–Einstein statistics, and the structure is frozen at every temperature. Anharmonicity, the long free paths of sound waves, any electrons' heat and a film's interfaces are left out.", "known_error": "It usually reads low, and it failed its check on changes. For about 35 chalcogenide glasses and films at room temperature, it gave a median of about 0.75 of the measured value, and 0.6 to 1.15 for eight in ten. Most bulk selenides read about 0.7, as did Ge₂Sb₂Te₅, the best-measured film, while one laboratory's films and two Te-rich glasses mostly read high. It followed the changes among bulk Ge–Ga–Se glasses, but among like tellurides it did worse than assuming none. Other temperatures are unchecked, and many such glasses soften or crystallise below 600 K.", "at_300_k_w_per_m_k": 0.13, "along_x_y_and_z_at_300_k_w_per_m_k": [0.133, 0.13, 0.127], "by_temperature_w_per_m_k": {"100 K": 0.118, "150 K": 0.124, "200 K": 0.127, "250 K": 0.129, "300 K": 0.13, "400 K": 0.131, "500 K": 0.132, "600 K": 0.132}}, "dielectric_response": {"method": "Perturbation theory in r²SCAN+rVV10 by our DFT code, on one shifted k-point, with the ions' part from the harmonic modes at Γ. One soft mode can dominate that part in a cell.", "known_error": "These weren't checked against measurements, and defect levels in a quenched cell's gap can inflate them. In 99 chalcogenide cells the electronic constant was a median 6% above that of a method in VASP, and the static one 9%.", "electronic_dielectric_constant": 6.03, "static_dielectric_constant": 7.43, "mean_born_charges_e": {"Ge": 2.4, "Se": -0.54, "Si": 2.28}}, "run_times": ["r²SCAN+rVV10 relaxation, perturbation theory with a field and Allen–Feldman sums in our DFT code (100 atoms): 1,128 s on 16 vCPUs (AMD EPYC)."]}